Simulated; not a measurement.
{"formula": "La3CoIn", "space_group": "Pm-3m", "property": "relaxed structure and formation energy", "method": {"name": "r²SCAN", "program": "dft", "known_error": "On alloys and other crystals with few anions or none in our tests, it missed measured formation enthalpies by 0.05 eV per atom and volumes by 1.5% on average. Its competing phases and elements may have used any of our builds. Put on one zero, their energies agreed within 0.13 meV per atom in nine of ten, but about one magnetic run in fifty ended in another state."}, "notes": ["A learned potential took the relaxation's first steps, and DFT finished it. No distortion of lower symmetry was looked for, except any that an order of spins or orbitals brings, so the crystal may be unstable against one.", "The hull is built from a list of measured and predicted phases of these elements, in the same method. Most of those were relaxed by a learned potential and then loosely by DFT, which in a few left the potential's cell as it was.", "In our tests the cohesive energies of 22 transition metals missed by 0.4 eV per atom on average, and a compound carries its elements' errors in proportion.", "The states at the Fermi level are averaged over about 0.1 eV.", "The formation energy is relative to double hcp La, ferromagnetic fcc Co (lower in r²SCAN than its usual form) and tetragonal In.", "r²SCAN puts the magnetic metals Cr, Fe and Co too low in energy beside many of their compounds, so one that has been made can seem unstable, most of all where that element is among its competing phases. In our tests, the formation energies of CoSb, Co₂P, Zr₂Co, HfCo₂, FeGe, FeSi and Cr₃Si lay about 0.1 to 0.2 eV per atom above measured ones, but those of Pt's alloys with Cr or Fe (CrPt₃, FePt, FePt₃ and Fe₃Pt) lay about as far below."], "structure": {"cell": {"a": 5.302}, "sites": [["La", "3c", 0, 0.5, 0.5], ["Co", "1b", 0.5, 0.5, 0.5], ["In", "1a", 0, 0, 0]], "relaxed_in": "r²SCAN", "before_relaxation": {"source": "a calculated one from the Open Quantum Materials Database", "space_group": "Pm-3m", "cell": {"a": 5.318}, "sites": [["La", "3c", 0, 0.5, 0.5], ["Co", "1b", 0.5, 0.5, 0.5], ["In", "1a", 0, 0, 0]]}}, "values": {"formation_energy_eV_per_atom": -0.3, "energy_above_hull_meV_per_atom": 38, "cohesive_energy_eV_per_atom": 4.08, "band_gap_eV": 0.0, "states_at_fermi_level_per_eV_per_atom": 0.82, "unenhanced_sommerfeld_coefficient_mJ_per_K2_per_mol_of_atoms": 1.93, "density_g_per_cm3": 6.58, "volume_Å3_per_atom": 29.81, "magnetic_order": "none", "dimensions_of_bonding": 3, "is_polar": false, "nearest_neighbours_Å": {"La–Co": 2.65, "La–In": 3.75}, "neighbours": {"La": "2 Co at 2.65 Å (180° apart), 8 La at 3.75 Å and 4 In at 3.75 Å", "Co": "6 La at 2.65 Å [octahedron]", "In": "12 La at 3.75 Å [cuboctahedron]"}, "lowest_mixture_of_other_formulas": [{"formula": "La8CoIn3", "space_group": "P6_3mc", "share_of_atoms": 0.8, "formation_energy_eV_per_atom": -0.41, "structure_is_by_analogy": true}, {"formula": "LaCo3", "space_group": "R-3m", "share_of_atoms": 0.133, "formation_energy_eV_per_atom": -0.036, "structure_is_from": "Alexandria"}, {"formula": "LaCo", "space_group": "P6_3/mmc", "share_of_atoms": 0.067, "formation_energy_eV_per_atom": -0.07, "structure_is_from": "our own calculations"}], "energy_above_that_mixture_meV_per_atom": 38}, "notes_on_the_results": {"notes": ["Another structure of this formula, one built by analogy with a form of La₃CoTl, in space group P6_3/mmc, lies 37 meV per atom below the crystal. That structure has a formation energy of −0.337 eV per atom and 28.4 Å³ per atom, and is listed with 10 atoms in its primitive cell. On its own mesh of k-points, that structure's gap is zero in r²SCAN.", "No lower state came from starting with parallel or opposed spins."]}, "run_times": {"relaxation_and_ground_state": ["The learned potential PET-OMat, first guess at the structure, which DFT may not use (5 atoms): 8 s on 4 vCPUs (AMD EPYC).", "r²SCAN single point, 10 runs: from 7 s (5 atoms, 256 k-points, light settings) to 32 s (10 atoms, 128 k-points, spin-polarised, light settings) on 4 vCPUs (Intel Xeon), summing to 2.9 min.", "r²SCAN relaxation (5 atoms, 256 k-points, 4 steps): 12 s on 4 vCPUs (Intel Xeon).", "r²SCAN single point with band energies (5 atoms, 500 k-points, bands at 68 k-points): 18 s on 4 vCPUs (Intel Xeon).", "Together these used 14 vCPU-minutes."]}}